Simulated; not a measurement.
{"formula": "Hf3Mn3Ge2Si", "space_group": "P-62m", "property": "magnetic moments under pressure", "method": {"name": "r²SCAN, from cells of slightly less and more volume with the shape and atoms relaxed, at 0 K", "program": "dft", "known_error": "In our tests of r²SCAN on three strongly magnetic metals, the net moment's fall with pressure was within 12% of the measured one in two of them, but three times too small in YFe₂, and in 29 crystals whose d ln m/d ln V was 1 or more, another meta-GGA found no magnetic order in half, and typically differed by a factor of two in the rest."}, "notes": ["r²SCAN can give V, Cr or Mn moments that are too large, or that the real metal lacks, and may then make it far too soft. In one test, on ten metals in which a third or more of the atoms were of those elements and had at least 1 μB, three bulk moduli were 24 to 43% below the measured ones, and the rest within 18%.", "The values leave out spin–orbit coupling.", "The remaining notes are on the crystal's structure and ground state.", "r²SCAN can give a metal moments that are too large, or that the real one lacks, and can choose the wrong order.", "r²SCAN's large moments on Mn made several metals' volumes over 5% too large in our tests."], "values": {"log_moment_slope_with_log_volume": 1.03, "hydrostatic_bulk_modulus_GPa": 135}, "structure": {"cell": {"a": 6.687, "c": 3.762}, "sites": [["Hf", "3f", 0.41, 0, 0], ["Mn", "3g", 0.7613, 0, 0.5], ["Ge", "2d", "1/3", "2/3", 0.5], ["Si", "1a", 0, 0, 0]], "relaxed_in": "r²SCAN", "starting_structure": "a guess, made by putting other elements into another crystal's structure, and relaxing or resizing it with learned potentials"}, "ground_state": {"method": "r²SCAN", "program": "dft", "energy_above_hull_meV_per_atom": 0, "magnetic_order": "ferromagnetic"}, "notes_on_the_results": {"notes": ["With 2% less and more volume (steps of 0.02 in ln V), and the shape and atoms relaxed, in the same magnetic order, the pressure changes by +2.81 and −2.58 GPa, which is a bulk modulus of 135 GPa. Each 1% of volume changes a by 0.35% and c by 0.31%.", "The integral of the spin density's size, which is 1.36 μB per atom, changes by −2.08% when squeezed and by +2.06% when stretched, so d ln m/d ln V is 1.03. The net moment changes by −0.072 and +0.070 μB per formula unit."]}, "run_times": {"this_property": ["r²SCAN relaxation in a fixed cell, 5 runs (9 atoms, 832 k-points, spin-polarised): from 13 s (1 step) to 62 s (4 steps) on 16 vCPUs, summing to 3.1 min."]}}